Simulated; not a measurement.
{"formula": "CuInGa3", "space_group": "P2_1/m", "property": "optical response and colour of a metal", "method": {"name": "r²SCAN", "program": "dft", "known_error": "In our tests on 21 metals, its reflectance near 633 nm missed the measured one by 4 percentage points in the median, but by 19 to 28 in copper, TiN and AuAl₂, and in an earlier test by 38 in VN."}, "notes": ["The spectrum is that of independent particles, without local fields or spin–orbit coupling. The free electrons' damping isn't calculated, but taken as 0.1 eV. The transitions between bands are smeared by 0.1 eV, and their lifetimes, which would smooth peaks and dips, are left out.", "A reflectance is a flat surface's at normal incidence, and the colour is that of its mirror reflection in daylight. They and ε are means over polarisations. The film is free-standing and has that mean ε, and the sunlight is AM1.5G. The sphere is far smaller than the wavelength, and a value for a range is a mean over photon energy.", "r²SCAN puts the filled d bands of Cu too high, so any transitions from them begin too low, in a true metal by some tenths of an eV.", "The lowest plasmon is taken as the first energy at which ε₁ rises through zero with an ε₂ under 2, or under 5 if that zero is sharp. The strongest peak of energy loss can lie far higher. Over 8 eV ε₁ often grazes zero, so the plasmon can be many eV wide, and another zero could have counted. Its energy hasn't been tested against measurement."], "values": {"unscreened_plasma_energy_of_free_electrons_eV": 7.14, "least_unscreened_plasma_energy_over_polarisations_eV": 5.91, "polarisation_of_plasmon_and_onset": "in the direction in which the crystal conducts best", "lowest_plasmon_eV": 13.37, "interband_onset_eV": null, "reflectance_percent": {"450 nm": 83, "550 nm": 83, "633 nm": 83, "650 nm": 83}, "permittivity_at_633_nm": {"ε1": -38, "ε2": 30}, "interband_ε2": {"0.5 eV": 149, "0.75 eV": 147, "1 eV": 108, "1.25 eV": 72, "1.5 eV": 50, "2 eV": 28, "3 eV": 9.8, "5 eV": 3.1}, "plasmonic_quality_−ε1/ε2_at_633_nm": 1.3, "colour_CIELAB": {"L*": 93, "a*": 0, "b*": 0, "C*": 0}, "sunlight_absorbed_by_an_opaque_piece_percent": 16, "daylight_through_a_10_nm_film_percent": 10, "width_of_hyperbolic_range_eV": 0.0, "absorption_of_a_small_sphere_in_water_um2_per_um3": {"400 to 700 nm": 5.2, "700 to 1350 nm": 1.4}, "mean_interband_ε2_from_800_to_2500_nm": 104}, "structure": {"cell": {"a": 6.348, "b": 3.924, "c": 7.651, "beta": 111.09}, "sites": [["Cu", "2e", 0.0046, 0.25, 0.2497], ["In", "2e", 0.3381, 0.25, 0.8479], ["Ga", "2e", 0.4206, 0.25, 0.3387], ["Ga", "2e", 0.8327, 0.25, 0.8989], ["Ga", "2e", 0.8562, 0.25, 0.5203]], "relaxed_in": "r²SCAN", "starting_structure": "a calculated one from the Alexandria database"}, "ground_state": {"method": "r²SCAN", "program": "dft", "energy_above_hull_meV_per_atom": 80, "magnetic_order": "none"}, "notes_on_the_results": {"notes": ["The free electrons' plasma energy is 7.14 eV (7.9 along b, 7.4 along a and 5.9 perpendicular to the ab plane). The plasmon is given for light polarised in the direction in which the crystal conducts best. With the transitions between bands, the lowest plasmon lies at 13.37 eV, where that polarisation's ε₁ rises through zero and ε₂, with the free electrons' part, is 0.27.", "For light polarised in the direction in which the crystal conducts best, the ε₂ of the transitions between bands is already over 1 at 0.3 eV, the lowest energy that is looked at, so no onset is given. A clear window, in which it stays under 1 just above the plasmon, is looked for only where the plasmon lies under 5 eV.", "At 633 nm, depending on the polarisation, the reflectance runs from 79 to 89%, a contrast of 9 points by the unrounded values.", "The absorption of a small sphere of it in water has no strong, clear peak between 0.5 and 5 eV, but rises to 71 μm² per μm³ by 5 eV. The sphere's plasmon needs ε₁ near −3.5 and a small ε₂."]}, "run_times": {"this_property": ["r²SCAN single point with independent-particle optics (10 atoms, 336 k-points, 168-point k-mesh for the optics, 127 bands, k·p interpolation between the k-points): 1.8 min on 4 vCPUs (AMD EPYC)."]}}